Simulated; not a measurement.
{"formula": "YCu2F8", "space_group": "I422", "property": "phonon spectrum", "method": {"name": "harmonic phonons by finite displacements in r²SCAN", "program": "Our DFT code for the forces and phonopy 4.13 for the interpolation, with our own scripts for the force constants and sums", "known_error": "In our tests of r²SCAN, 11 of 136 crystals with a measured structure had an imaginary mode, and in 7 crystals whose lowest mode was at 20i to 73i cm⁻¹, VASP's lay within 9 cm⁻¹ of it."}, "notes": ["The force constants are from frozen waves at 4 distinct wavevectors, on a superlattice that is at least 10 Å across.", "The electrons are smeared by 0.15 eV, which weakens any anomaly that comes from the Fermi surface.", "The zone's boundary is listed only where a wave doubles the cell.", "The k-points can move a metal's low modes far: in our tests a denser mesh raised one by half in one metal, and made a large imaginary one real in another.", "The spectrum is that of this magnetic state, and weak moments that the real metal lacks could hide an instability.", "The dispersion's lines are in the reciprocal axes of the conventional cell, and run from Γ up to the wave that doubles the primitive cell. A point with * is interpolated, which is least sure for the lowest branches, and can make a real mode imaginary.", "A negative frequency is an imaginary one.", "Wavevectors q are in the reciprocal axes of the conventional cell.", "The remaining notes are on the crystal's structure and ground state.", "Without a U, r²SCAN can turn an insulating oxide or halide with moments into a metal.", "r²SCAN can give a metal moments that are too large, or that the real one lacks, and can choose the wrong order."], "caution": "Some of these results are doubtful; see the notes after them.", "structure": {"cell": {"a": 5.345, "c": 10.095}, "sites": [["Y", "2a", 0, 0, 0], ["Cu", "4d", 0, 0.5, 0.25], ["F", "16k", 0.1596, 0.3146, 0.8749]], "relaxed_in": "r²SCAN", "starting_structure": "a calculated one from the Alexandria database"}, "values": {"has_imaginary_modes": true, "most_imaginary_frequency_cm-1": -114, "most_imaginary_at": "q = (0, 0, 1)", "highest_frequency_cm-1": 639, "optical_frequencies_at_gamma_cm-1": [49, 76, 76, 107, 133, 133, 190, 191, 191, 215, 219, 219, 220, 274, 276, 297, 298, 298, 312, 312, 322, 322, 374, 453, 453, 557, 559, 560, 567, 567], "frequencies_at_zone_boundary_cm-1": {"q = (0, 0, 1)": [-114, -23, -23, 49, 105, 105, 120, 120, 136, 140, 163, 163, 211, 228, 228, 243, 258, 268, 276, 282, 297, 297, 330, 332, 332, 332, 359, 440, 440, 573, 581, 581, 639], "q = (1/2, 1/2, 0)": [43, 64, 82, 85, 98, 122, 124, 125, 129, 139, 194, 194, 203, 212, 217, 248, 257, 270, 280, 294, 300, 304, 315, 320, 325, 340, 408, 432, 482, 561, 563, 575, 611], "q = (1/2, 0, 1/2)": [44, 49, 66, 82, 112, 115, 118, 131, 136, 153, 162, 169, 184, 218, 238, 258, 262, 267, 272, 294, 298, 301, 306, 316, 329, 394, 396, 452, 472, 561, 562, 582, 610]}, "dispersion_cm-1": {"(ζ, 0, 0)": {"ζ = 0": [0, 0, 0, 49, 76, 76, 107, 133, 133, 190, 191, 191, 215, 219, 219, 220, 274, 276, 297, 298, 298, 312, 312, 322, 322, 374, 453, 453, 557, 559, 560, 567, 567], "ζ = 1/2*": [50, 56, 61, 89, 90, 112, 122, 125, 152, 154, 158, 171, 184, 225, 237, 254, 265, 265, 274, 281, 298, 301, 308, 320, 326, 385, 412, 450, 462, 565, 573, 574, 608], "ζ = 1": [-114, -23, -23, 49, 105, 105, 120, 120, 136, 140, 163, 163, 211, 228, 228, 243, 258, 268, 276, 282, 297, 297, 330, 332, 332, 332, 359, 440, 440, 573, 581, 581, 639]}, "(ζ, ζ, 0)": {"ζ = 0": [0, 0, 0, 49, 76, 76, 107, 133, 133, 190, 191, 191, 215, 219, 219, 220, 274, 276, 297, 298, 298, 312, 312, 322, 322, 374, 453, 453, 557, 559, 560, 567, 567], "ζ = 1/4*": [32, 54, 62, 69, 84, 105, 121, 123, 144, 159, 173, 192, 197, 220, 242, 250, 250, 275, 287, 291, 297, 301, 311, 318, 327, 379, 442, 443, 494, 559, 565, 567, 601], "ζ = 1/2": [43, 64, 82, 85, 98, 122, 124, 125, 129, 139, 194, 194, 203, 212, 217, 248, 257, 270, 280, 294, 300, 304, 315, 320, 325, 340, 408, 432, 482, 561, 563, 575, 611]}, "(0, 0, ζ)": {"ζ = 0": [0, 0, 0, 49, 76, 76, 107, 133, 133, 190, 191, 191, 215, 219, 219, 220, 274, 276, 297, 298, 298, 312, 312, 322, 322, 374, 453, 453, 557, 559, 560, 567, 567], "ζ = 1/2*": [-54, -14, 27, 65, 81, 83, 101, 129, 133, 171, 173, 177, 209, 220, 229, 229, 265, 269, 292, 295, 303, 307, 318, 321, 330, 350, 438, 442, 451, 565, 573, 578, 623], "ζ = 1": [-114, -23, -23, 49, 105, 105, 120, 120, 136, 140, 163, 163, 211, 228, 228, 243, 258, 268, 276, 282, 297, 297, 330, 332, 332, 332, 359, 440, 440, 573, 581, 581, 639]}}, "density_of_states": {"bin_width_cm-1": 40, "percent_of_modes": [2, 8, 10, 10, 8, 7, 11, 16, 5, 4, 2, 5, 1, 0, 9, 3], "percent_imaginary": 0.6}, "mean_frequency_cm-1": null, "zero_point_energy_meV_per_atom": null, "vibrational_entropy_J_per_K_mol_atoms": null, "isochoric_heat_capacity_J_per_K_mol_atoms": null}, "ground_state": {"method": "r²SCAN", "program": "our DFT code", "energy_above_hull_meV_per_atom": 93, "magnetic_order": "ferromagnetic", "kind_of_order_is_decided_in_this_method": false}, "notes_on_the_results": {"notes": ["The imaginary modes weren't calculated again with more k-points, although too few can make one where the bands are steep.", "There are imaginary modes at 1 of the 4 wavevectors that were calculated. The lowest calculated mode is 114i cm⁻¹ at the zone-boundary point q = (0, 0, 1). It has 100% of its kinetic energy on F, and moves the atoms mostly perpendicular to c. F moves furthest. So in r²SCAN the crystal would distort at 0 K, but that functional can invent such a mode in a magnetic metal. In our test it gave a stable ferromagnet (hcp Co) a mode of about 250i cm⁻¹ in two codes, where PBEsol has a real one at 266 cm⁻¹.", "The sums over the modes don't count as values, since they need every mode to be real. With every imaginary mode, which is 0.6% of all, taken as a real one of the same size, the sums over the zone give a mean frequency of 269 cm⁻¹, a zero-point energy of 50.0 meV per atom, and at 298 K an entropy of 26.1 and a heat capacity of 21.1 J/(K·mol of atoms).", "It's calculated as a metal, without LO–TO splitting, so if the real crystal has a gap, the top of each band of modes may be too low.", "The forces are those of its calculated ferromagnetic order at 0 K.", "The remaining notes are on the crystal's structure and ground state.", "The magnetic order is undecided, since the lowest states are too close to rank with confidence.", "The ground state's Fermi level lies about 0.3 eV above a gap of about 0.4 eV, with 1 electron between them for every 11 atoms, and about 0.2 eV below a gap of about 0.9 eV, with 1 hole between them for every 11 atoms."]}, "run_times": {"this_property": ["Our DFT code, r²SCAN single point (11 atoms, 8×8×8 k-mesh, spin-polarised): 50 s on 4 vCPUs (AMD EPYC).", "Our DFT code, r²SCAN single point, 41 runs (spin-polarised): from 28 s (11 atoms, 8×8×8 k-mesh) to 2.9 min (22 atoms, 256 k-points) on 16 vCPUs (AMD EPYC), summing to 58 min.", "phonopy, phonon spectrum and thermal properties from given force constants (11 atoms): 2 s on 4 vCPUs (AMD EPYC).", "phonopy, phonon density of states from given force constants (11 atoms): 2 s on 4 vCPUs (AMD EPYC).", "phonopy, phonon dispersion from given force constants (11 atoms): 2 s on 4 vCPUs (AMD EPYC).", "Together these used 16 vCPU-hours."]}}